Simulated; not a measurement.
{"formula": "Mg3ZnIn", "space_group": "C2/m", "property": "Bader charges", "method": {"name": "r²SCAN, with Bader's analysis of the density", "program": "our DFT code", "known_error": "In our tests on over 100 crystals, our DFT code's and VASP's mean charges of an element differed by 0.01 e in the median, and by about 0.3 e at most, in perchlorates, where our DFT code's match a calculation with all the electrons."}, "notes": ["Sites are numbered by element in the order of the structure's list, and are given only where an element's atoms differ by 0.05 e or more.", "A Bader charge is not an oxidation state: in a salt it's usually smaller, and in an alloy it also counts how the atoms share the space.", "Our own script averages the atoms' charges, and gives any maximum of the density on a bond between two like atoms of a non-metal or metalloid to those atoms.", "Electrons between the atoms, as in an electride, count as an atom's unless the density has a maximum there."], "structure": {"cell": {"a": 10.109, "b": 4.499, "c": 9.13, "beta": 94.45}, "sites": [["Mg", "4i", 0.0378, 0, 0.3382], ["Mg", "4i", 0.2746, 0, 0.7835], ["Mg", "4i", 0.4125, 0, 0.1231], ["Zn", "4i", 0.1209, 0, 0.0562], ["In", "4i", 0.3461, 0, 0.4415]], "relaxed_in": "r²SCAN", "starting_structure": "a calculated one from the Alexandria database"}, "values": {"mean_charges_e": {"Mg": 1.36, "Zn": -2.33, "In": -1.74}, "charges_of_unlike_sites_e": {"Mg1": 1.32, "Mg2": 1.36, "Mg3": 1.4}, "mean_basin_volumes_Å3": {"Mg": 8.6, "Zn": 36.9, "In": 40.7}}, "ground_state": {"method": "r²SCAN", "program": "our DFT code", "energy_above_hull_meV_per_atom": 62, "magnetic_order": "none"}, "run_times": {"this_property": ["Our DFT code, r²SCAN single point with Bader charges (10 atoms, 450 k-points): 14 s on 16 vCPUs (AMD EPYC)."]}}